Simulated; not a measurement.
{"formula": "RaNp2F11", "space_group": "Ibam", "property": "orbital make-up of the electronic states", "method": {"name": "r²SCAN+U (U = 1 eV on Np), with Löwdin's projections of the states", "program": "dft", "known_error": "We haven't tested it with a U on an f shell, and without a U another choice of orbitals often changes a share by 10 to 60% of itself, and typically moves a centre by 0.1 eV, or by 0.3 for an early metal's d and 0.7 for a metal's p."}, "notes": ["The DFT code projects the states on free atoms' orbitals, made orthogonal by Löwdin's method, and our own script averages over energy, so counts and shares are approximate.", "A shell's centre is the mean energy of the middle 80% of its filled states, over all its element's atoms, and its marks are the means around their 10% and 90% points. Its count includes its share of the bonds, so a formally empty shell has one too.", "What a shell has below the lowest energy that is counted, as in the 2s bands of N, O and F, is left out, so its count can be short.", "Energies are from the Fermi level, and states are counted down to −12 eV. A shell may have gaps between its marks, so its centre is a mean and needn't be a level. Weight in a distant band can pull a mark far out, and the centre too.", "The U lowers the filled states of the shell that it acts on and raises the empty ones, so these figures depend on its size.", "In reality the 5f states of Np are much changed by spin–orbit coupling and by correlation, which are left out, so their figures are only a rough guide.", "Densities of states are of both spins, and are converged to about 5%, except beside narrow peaks and in dips. Those at the Fermi level are averaged over about 0.1 eV, so beside a steep edge they take in its tail.", "The rest of the states lies in shells that aren't named, such as most elements' outer s, or in no orbital, as between the atoms. Most metals' empty p shells aren't projected on, so their neighbours' counts and shares take in part of that weight.", "The empty d shell of Ra is projected on for the shares, and not for the counts.", "The d shells of Ra and Np are wide enough to take in part of the neighbours' states, so their weight in the filled states and at the Fermi level can be too high.", "The remaining notes are on the crystal's structure and ground state.", "Nearly all the compounds of Ra from which the hull is built are copies of like elements' compounds, so a missing competing phase is likelier than usual.", "The ground state's moments on neptunium are the spins alone, without the orbital moments that spin–orbit coupling brings. The real moments on neptunium, and their order, may be quite different, or they may vanish.", "r²SCAN+U can choose the wrong magnetic order, or give one to a crystal that really has none."], "caution": "The crystal's structure or ground state is in some doubt; see the notes after the results.", "structure": {"cell": {"a": 8.466, "b": 10.783, "c": 12.611}, "sites": [["Ra", "4a", 0, 0, 0.25], ["Np", "8j", 0.1422, 0.321, 0], ["F", "4d", 0.5, 0, 0], ["F", "8j", 0.1355, 0.7164, 0], ["F", "16k", 0.0901, 0.197, 0.125], ["F", "16k", 0.2423, 0.0748, 0.3815]], "relaxed_in": "r²SCAN+U (U = 1 eV on Np)", "starting_structure": "a guess, made by putting other elements into another crystal's structure, with its cell estimated from like compounds, by learned potentials and a fit to DFT's volumes"}, "values": {"filled_shells": {"Np 6d": {"electrons_per_atom": 1.2, "centre_eV": -4.74, "lower_mark_eV": -5.5, "upper_mark_eV": -3.9}, "Np 5f": {"electrons_per_atom": 3.4, "centre_eV": -1.97, "lower_mark_eV": -4.3, "upper_mark_eV": -0.3}, "F 2p": {"electrons_per_atom": 5.5, "centre_eV": -3.8, "lower_mark_eV": -5.1, "upper_mark_eV": -2.9}}, "states_at_the_fermi_level_per_eV_per_atom": 0.75, "mean_states_per_eV_per_atom_in_ranges_from_the_fermi_level": {"−1.5 to 0 eV": 0.23, "−0.3 to 0 eV": 0.22, "0 to 0.3 eV": 0.26, "0 to 1.5 eV": 0.051}, "shares_at_the_fermi_level_percent": {"Np 5f": 84, "F 2p": 14, "the rest": 1}, "states_at_the_fermi_level_per_eV_per_atom_of_its_element": {"Ra 6d": 0.021, "Np 6d": 0.017, "Np 5f": 4.42, "F 2p": 0.13}}, "ground_state": {"method": "r²SCAN+U", "program": "dft", "energy_above_hull_meV_per_atom": 0, "magnetic_order": "ferromagnetic", "kind_of_order_is_decided_in_this_method": false}, "notes_on_the_results": {"notes": ["Within 1.5 eV of the Fermi level the density of states, per eV and atom and averaged over about 0.1 eV, is highest (0.81) at −0.90 eV. It stays above half of that from −1.13 to −0.78 eV. Within 1.5 eV of the Fermi level it is lowest (0.000) at +0.90 eV.", "The remaining notes are on the crystal's structure and ground state.", "The magnetic order is undecided, since the lowest states are too close to rank with confidence.", "The electrons with a U may settle in several states, and this is the lowest that a search found in this cell.", "The ground state's Fermi level lies less than 0.1 eV above a gap of about 0.7 eV, with 2 electrons between them for every 28 atoms, and less than 0.1 eV below a gap of about 1.7 eV, with 2 holes between them for every 28 atoms.", "The crystal comes out as a metal with its U, which suits insulators: a U favours moments, and an order of charges or orbitals that would open a gap can be missed."]}, "run_times": {"this_property": ["r²SCAN+U single point with density of states, 2 runs (28 atoms, 5×5×5 k-mesh, 10×10×10 k-mesh for the density of states, spin-polarised): 9.1 to 11 min each on 16 vCPUs (Intel Xeon).", "Of these, the runs added for the analysis of the shells (methods run: r²SCAN+U) used 2.4 vCPU-hours.", "Of these, the runs added for the analysis of the Fermi level (methods run: r²SCAN+U) used 2.9 vCPU-hours.", "A calculation may also rest on runs that weren't added for it."]}}